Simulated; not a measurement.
{"formula": "Ba7Br2Cl12", "space_group": "P-6", "property": "effective masses", "method": {"name": "r²SCAN+rVV10 without spin–orbit coupling or phonons, as the bare bands' conductivity masses, averaged over each edge's carriers at 300 K", "program": "The DFT code and BoltzTraP2 26.3.1", "known_error": "We have no test on bands as narrow as its holes', whose masses depend strongly on the functional, and whose real carriers often hop as small polarons, while in our tests the electrons' masses of 12 semiconductors were 8% off HSE06's."}, "notes": ["A carrier's mass is the harmonic mean over directions.", "The distance to the next band is the least at one k-point, among the states within 0.1 eV of the edge.", "Spin–orbit coupling splits a degenerate valence top, and can make the holes' density-of-states mass lighter.", "The remaining notes are on the crystal's structure and ground state.", "The gap of a halide in r²SCAN+rVV10 is typically 25 to 35% too narrow, by our tests."], "structure": {"cell": {"a": 12.467, "c": 4.704}, "sites": [["Ba", "1a", 0, 0, 0], ["Ba", "3j", 0.4161, 0.1241, 0], ["Ba", "3k", 0.1272, 0.7118, 0.5], ["Br", "1c", "1/3", "2/3", 0], ["Br", "1f", "2/3", "1/3", 0.5], ["Cl", "3j", 0.1165, 0.2785, 0], ["Cl", "3j", 0.4335, 0.3753, 0], ["Cl", "3k", 0.0487, 0.437, 0.5], ["Cl", "3k", 0.2217, 0.127, 0.5]], "relaxed_in": "r²SCAN+rVV10", "starting_structure": "a calculated one from the Alexandria database"}, "values": {"electron_mass_mₑ": 0.65, "electron_masses_by_direction_mₑ": {"in the ab plane": 0.7, "along c": 0.57}, "electron_density_of_states_mass_mₑ": 0.64, "effective_density_of_conduction_states_at_300_K_per_cm3": 1.3e+19, "conduction_bottom_at": "Γ", "distance_to_the_next_conduction_band_eV": 0.44, "hole_mass_mₑ": 4.1, "hole_masses_by_direction_mₑ": {"in the ab plane": 5.4, "along c": 2.8}, "hole_density_of_states_mass_mₑ": 6.0, "effective_density_of_valence_states_at_300_K_per_cm3": 3.7e+20, "valence_top_at": "Γ", "distance_to_the_next_valence_band_eV": 0.0}, "ground_state": {"method": "r²SCAN+rVV10", "program": "dft", "energy_above_hull_meV_per_atom": 28, "magnetic_order": "none"}, "notes_on_the_results": {"notes": ["Two bands meet at the valence top, to within 5 meV."]}, "run_times": {"this_property": ["r²SCAN+rVV10 single point with band energies, 6 runs (21 atoms, 20 k-points): from 16 s (bands at 20 k-points) to 2.0 min (bands at 320 k-points) on 16 vCPUs (Intel Xeon), summing to 6.7 min.", "r²SCAN+rVV10 single point with band energies (21 atoms, 20 k-points, bands at 1 k-point): 26 s on 4 vCPUs (Intel Xeon).", "BoltzTraP2, band interpolation and Boltzmann transport (21 atoms, 14 bands, 231 irreducible k-points): 10 s on 4 vCPUs (AMD EPYC).", "Together these used 1.8 vCPU-hours."]}}